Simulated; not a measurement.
{"formula": "Ag2Sn3Br8", "space_group": "C2/m", "property": "orbital make-up of the electronic states", "method": {"name": "r²SCAN+rVV10, with Löwdin's projections of the states", "program": "our DFT code", "known_error": "In our tests on 61 crystals, our DFT code and VASP agreed within 0.05 eV on a centre and 1 point on a share nine times in ten, but another choice of orbitals often changes a share by 10 to 60% of itself, and typically moves a centre by 0.1 eV, or by 0.3 for an early metal's d and 0.7 for a metal's p."}, "notes": ["Our DFT code projects the states on free atoms' orbitals, made orthogonal by Löwdin's method, and our own script averages over energy, so counts and shares are approximate.", "A shell's centre is the mean energy of the middle 80% of its filled states, over all its element's atoms, and its marks are the means around their 10% and 90% points. Its count includes its share of the bonds, so a formally empty shell has one too.", "Energies are from the valence-band top, and states are counted down to −12 eV, or −17 for Sn 5s, Sn 5p and Br 4p. A shell may have gaps between its marks, so its centre is a mean and needn't be a level. Weight in a distant band can pull a mark far out, and the centre too.", "The shares of the highest filled and the lowest empty state are means over any states that are degenerate with them. Those within 0.3 eV can differ, since a flatter band nearby can outweigh that state.", "The rest of the states lies in shells that aren't named, such as most elements' outer s, or in no orbital, as between the atoms. Most metals' empty p shells aren't projected on, so their neighbours' counts and shares take in part of that weight.", "These states are calculated without spin–orbit coupling, which would split Br 4p and Sn 5p.", "The remaining notes are on the crystal's structure and ground state.", "r²SCAN+rVV10 puts Cu's and Ag's filled d levels too high, so such a compound's gap is typically 1 to 2 eV too narrow, and can close."], "values": {"filled_shells": {"Ag 4d": {"electrons_per_atom": 9.9, "centre_eV": -2.77, "lower_mark_eV": -3.9, "upper_mark_eV": -1.3}, "Sn 5s": {"electrons_per_atom": 2.0, "centre_eV": -5.1, "lower_mark_eV": -7.2, "upper_mark_eV": -0.3}, "Sn 5p": {"electrons_per_atom": 1.4, "centre_eV": null, "lower_mark_eV": null, "upper_mark_eV": -2.1}, "Br 4p": {"electrons_per_atom": 5.4, "centre_eV": -2.6, "lower_mark_eV": -4.4, "upper_mark_eV": -0.8}}, "shares_within_0.3_eV_of_the_valence_band_top_percent": {"Br 4p": 67, "Sn 5s": 25, "Ag 4d": 6, "Sn 5p": 1, "the rest": 1}, "shares_within_0.3_eV_of_the_conduction_band_bottom_percent": {"Sn 5p": 72, "Br 4p": 6, "the rest": 21}, "shares_of_the_highest_filled_state_percent": {"Br 4p": 68, "Sn 5s": 24, "Ag 4d": 7, "the rest": 1}, "shares_of_the_lowest_empty_state_percent": {"Sn 5p": 74, "Br 4p": 2, "the rest": 24}}, "structure": {"cell": {"a": 13.514, "b": 8.687, "c": 7.624, "beta": 112.44}, "sites": [["Ag", "4i", 0.3815, 0, 0.9337], ["Sn", "2a", 0, 0, 0], ["Sn", "4h", 0, 0.2507, 0.5], ["Br", "4i", 0.1389, 0, 0.7713], ["Br", "4i", 0.3685, 0, 0.2711], ["Br", "8j", 0.1283, 0.2449, 0.26]], "relaxed_in": "r²SCAN+rVV10", "starting_structure": "a calculated one from the Alexandria database"}, "ground_state": {"method": "r²SCAN+rVV10", "program": "our DFT code", "energy_above_hull_meV_per_atom": 51, "magnetic_order": "none"}, "notes_on_the_results": {"notes": ["Part of Sn 5p lies far down, among the s bands, which pull its lower mark down to −14.3 eV, and can pull its centre too, which comes out at −4.41 eV, so neither is given as a value."]}, "run_times": {"this_property": ["Our DFT code, r²SCAN+rVV10 single point with density of states (13 atoms, 4×4×4 k-mesh, 8×8×8 k-mesh for the density of states): 44 s on 16 vCPUs (Intel Xeon)."]}}